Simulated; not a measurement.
{"material": "amorphous Al₅₅Hf₃₅Si₁₀ oxide", "nominal_atomic_percent": {"Al": 20.18, "Hf": 12.84, "O": 63.3, "Si": 3.67}, "how_its_cells_were_made": "The learned potential PET-MAD-S 1.6 cooled 6 melts of about 100 atoms (starting temperature 4100 to 4400 K) at 91 to 97 K/ps, with its pressure corrected to DFT's, to 45% of their starting temperature, and then to 300 K in a few ps. VASP, in r²SCAN+rVV10 without spin, then relaxed each glass's atoms and volume at 0 K. Springs kept the hot anions from pairing. So fast a quench leaves more disorder than a real glass has, and the composition may really crystallise or unmix.", "cell": "Number 1 of 6. One cell's values scatter about the glass's.", "atoms_in_the_cell": {"Al": 20, "Hf": 13, "O": 64, "Si": 4}, "structure": {"method": "A learned potential's quench, last relaxed in r²SCAN+rVV10 by our DFT code.", "cubic_cell_side_angstrom": 10.383, "positions_angstrom": {"Al": [[8.02, 0.04, 9.83], [0.77, 6.44, 3.69], [9.37, 6.19, 0.83], [5.55, 3.89, 9.97], [10.24, 7.56, 5.97], [8.25, 2.53, 8.14], [6.7, 0.57, 5.44], [2.52, 3.01, 0.84], [6.13, 7.12, 0.1], [8.05, 2.76, 0.95], [8.14, 2.56, 3.94], [6.25, 5.08, 7.68], [7.7, 0.03, 2.6], [0.16, 3.51, 9.88], [3.03, 8.38, 5.49], [5.99, 8.37, 4.48], [7.86, 5.65, 5.13], [3.53, 3.9, 7.12], [2.2, 6.35, 7.1], [2.26, 1.07, 8.93]], "Hf": [[5.31, 1.41, 8.03], [9.17, 5.39, 7.88], [10.37, 0.17, 4.6], [7.53, 8.48, 7.67], [3.02, 4.44, 4.25], [3.33, 7.7, 2.06], [3.11, 8.5, 9.12], [0.02, 8.76, 9.01], [0.22, 3.5, 5.85], [0.4, 9.28, 1.6], [6.51, 5.48, 2.5], [5.08, 0.13, 0.44], [2.96, 1.33, 5.73]], "O": [[9.91, 2.88, 3.79], [10.24, 5.5, 2.27], [3.87, 4.12, 0.27], [2.69, 6.04, 3.1], [8.24, 1.87, 9.81], [7.55, 4.11, 8.42], [1.44, 2.15, 10.02], [6.47, 2.25, 4.57], [6.28, 4.73, 5.86], [7.4, 6.41, 7.06], [3.53, 7.95, 7.17], [1.56, 7.28, 5.53], [8.78, 4.33, 6.09], [7.13, 1.65, 7.1], [4.85, 8.49, 10.33], [3.05, 6.73, 0.14], [5.7, 5.71, 9.39], [4.39, 3.1, 5.68], [3.15, 2.08, 7.76], [0.72, 1.51, 5.89], [4.85, 0.59, 6.2], [9.29, 9.75, 2.91], [3.37, 1.7, 3.82], [5.5, 2.05, 10.02], [3.39, 5.46, 5.98], [0.91, 4.72, 4.26], [9.56, 5.12, 9.82], [7.72, 4.36, 3.73], [3.46, 1.54, 1.25], [5.0, 4.32, 3.55], [6.8, 6.81, 4.13], [1.48, 7.38, 8.48], [9.48, 6.59, 4.74], [1.8, 3.4, 2.41], [4.24, 8.08, 4.24], [3.96, 9.79, 2.25], [5.1, 3.68, 8.08], [1.4, 0.39, 2.72], [6.37, 10.26, 8.92], [10.16, 7.66, 0.4], [1.52, 4.52, 0.09], [1.24, 7.97, 2.9], [2.24, 9.92, 5.22], [9.85, 9.19, 5.77], [1.52, 9.97, 8.42], [6.48, 9.95, 3.76], [7.83, 1.78, 2.36], [0.62, 5.33, 6.98], [6.74, 3.96, 0.98], [2.91, 5.13, 8.35], [9.79, 3.26, 1.22], [7.68, 6.48, 1.22], [2.19, 3.37, 5.92], [8.83, 9.87, 8.26], [9.96, 3.14, 8.12], [6.6, 9.1, 6.02], [7.03, 10.13, 0.99], [7.36, 7.88, 9.49], [5.16, 6.76, 1.73], [2.13, 9.04, 0.52], [9.49, 7.47, 7.62], [3.81, 0.16, 9.19], [9.7, 10.12, 0.12], [8.49, 1.02, 4.88]], "Si": [[0.24, 3.89, 2.65], [5.68, 3.6, 4.88], [3.0, 0.71, 2.59], [2.86, 5.26, 9.96]]}}, "density": {"method": "The volume that VASP's r²SCAN+rVV10 gave after the learned potential's quench.", "known_error": "It was 4% from the measured density (root mean square) in 45 oxide glasses and dense films.", "g_per_cm3": 5.93}, "thermal_conductivity": {"method": "Calculated by the harmonic theory of Allen and Feldman, in r²SCAN+rVV10 without spin, by our plane-wave PAW DFT code. That relaxed the cell's atoms again at its volume, to 0.003 eV/Å, and found its force constants by perturbation theory, at 500 eV and Γ. They were interpolated to 4×4×4 wavevectors, with the long-ranged forces of the Born charges. A mode's diffusivity sums its couplings to the others by the heat flux, and we gave that sum's delta function a Gaussian's standard deviation of 1.4 meV, which is four spacings of the lower half of the modes. The modes have Bose–Einstein statistics, and the structure is frozen at every temperature. Anharmonicity, the long free paths of sound waves, any electrons' heat and a film's interfaces are left out.", "known_error": "It usually reads low, and it failed its check on films. For about 55 bulk oxide glasses at room temperature, it gave a median 0.8 of the measured value, and 0.65 to 1.1 for eight in ten. About a quarter of those were measured as diffusivities, which we multiplied by our own heat capacities. For 19 oxide and nitride films the median was 0.8 too, but that range was 0.5 to 1.6, and it predicted the changes between one laboratory's films no better than assuming none. In–Zn and In–Ga–Zn oxides read 0.45 to 0.75, and no oxide of Hf or Zr could be checked. Other temperatures are nearly unchecked, and the cold values can be much lower still, as Si₃N₄'s was at 100 K.", "at_300_k_w_per_m_k": 0.952, "along_x_y_and_z_at_300_k_w_per_m_k": [1.0, 0.929, 0.926], "by_temperature_w_per_m_k": {"100 K": 0.359, "150 K": 0.566, "200 K": 0.733, "250 K": 0.859, "300 K": 0.952, "400 K": 1.07, "500 K": 1.14, "600 K": 1.18}}, "dielectric_response": {"method": "Perturbation theory in r²SCAN+rVV10 by our DFT code, on a shifted 2×2×2 mesh, with the ions' part from the harmonic modes at Γ. One soft mode can dominate that part in a cell.", "known_error": "These weren't themselves checked against measurements. In 356 oxide cells both constants were a median 2% above those of a method in VASP, whose static constant erred by about 25% against measured oxides. That one was 1.6 to 1.8 times too high for five of nine films with much La or Zr, and only 0.4 to 0.6 of the four highest measured constants, those of Nb₂O₅, SrTa₂O₆, LaLuO₃ and a bismuth borate.", "electronic_dielectric_constant": 3.45, "static_dielectric_constant": 13.5, "mean_born_charges_e": {"Al": 2.99, "Hf": 4.65, "O": -2.09, "Si": 3.42}}, "run_times": ["r²SCAN+rVV10 relaxation, perturbation theory with a field and Allen–Feldman sums in our DFT code (101 atoms): 552 s on 16 vCPUs (AMD EPYC)."]}